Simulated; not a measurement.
{"formula": "Mn2In9", "space_group": "P2_1/c", "property": "relaxed structure and formation energy", "method": {"name": "r²SCAN", "program": "dft", "known_error": "On magnetic metals in our tests, it missed measured formation enthalpies by 0.08 eV per atom and volumes by 2% on average. Its competing phases and elements may have used any of our builds. Put on one zero, their energies agreed within 0.13 meV per atom in nine of ten, but about one magnetic run in fifty ended in another state."}, "notes": ["The hull is built from a list of measured and predicted phases of these elements, in the same method. Most of those were relaxed by a learned potential and then loosely by DFT, which in a few left the potential's cell as it was.", "In our tests the cohesive energies of 22 transition metals missed by 0.4 eV per atom on average, and a compound carries its elements' errors in proportion.", "The states at the Fermi level are averaged over about 0.1 eV.", "A label such as In1 counts that element's sites, in the structure's order.", "Our list of phases has no other structure of this formula, so none was compared.", "r²SCAN can give a metal moments that are too large, or that the real one lacks, and can choose the wrong order."], "structure": {"cell": {"a": 7.148, "b": 7.136, "c": 10.281, "beta": 97.07}, "sites": [["Mn", "4e", 0.2718, 0.132, 0.8414], ["In", "2a", 0, 0, 0], ["In", "4e", 0.0748, 0.6865, 0.2237], ["In", "4e", 0.225, 0.1152, 0.5541], ["In", "4e", 0.3821, 0.7124, 0.4873], ["In", "4e", 0.3929, 0.0194, 0.2555]], "relaxed_in": "r²SCAN", "before_relaxation": {"source": "a guess, made by putting other elements into a known structure and scaling its cell", "space_group": "P2_1/c", "cell": {"a": 6.996, "b": 7.222, "c": 9.938, "beta": 95.19}, "sites": [["Mn", "4e", 0.2636, 0.1179, 0.8346], ["In", "2a", 0, 0, 0], ["In", "4e", 0.0791, 0.699, 0.2271], ["In", "4e", 0.2197, 0.1178, 0.5461], ["In", "4e", 0.3905, 0.6869, 0.4961], ["In", "4e", 0.4162, 0.0468, 0.2683]]}}, "values": {"formation_energy_eV_per_atom": 0.012, "energy_above_hull_meV_per_atom": 47, "cohesive_energy_eV_per_atom": 2.54, "band_gap_eV": 0.0, "states_at_fermi_level_per_eV_per_atom": 0.52, "unenhanced_sommerfeld_coefficient_mJ_per_K2_per_mol_of_atoms": 1.24, "density_g_per_cm3": 7.3, "volume_Å3_per_atom": 23.65, "magnetic_order": "antiferromagnetic", "kind_of_order_is_decided_in_this_method": true, "net_moment_μB_per_formula_unit": 0.0, "dimensions_of_bonding": 3, "is_polar": false, "nearest_neighbours_Å": {"Mn–In": 2.8}, "neighbours": {"Mn": "9 In at 2.80 to 2.94 Å", "In1": "2 Mn at 2.85 Å (180° apart) and 10 In at 3.14 to 3.60 Å", "In2": "2 Mn at 2.80 and 2.86 Å and 9 In at 3.05 to 3.61 Å", "In3": "2 Mn at 2.89 and 2.93 Å and 10 In at 3.05 to 3.66 Å", "In4": "2 Mn at 2.91 and 2.94 Å and 10 In at 3.14 to 3.55 Å", "In5": "2 Mn at 2.81 and 2.91 Å (137° apart) and 10 In at 3.21 to 3.60 Å"}, "lowest_mixture_of_other_formulas": [{"formula": "MnIn4", "space_group": "Im-3m", "share_of_atoms": 0.909, "formation_energy_eV_per_atom": -0.039, "structure_is_by_analogy": true}, {"formula": "In", "share_of_atoms": 0.091}], "energy_above_that_mixture_meV_per_atom": 47}, "notes_on_the_results": {"notes": ["DFT reaches this structure both by itself and after a learned potential has taken the relaxation's first steps. No distortion of lower symmetry was looked for, except any that an order of spins or orbitals brings, so the crystal may be unstable against one.", "The formation energy is relative to antiferromagnetic δ-Mn (lower in r²SCAN than its usual form) and tetragonal In."]}, "run_times": {"relaxation_and_ground_state": ["The learned potential PET-OMat, first guess at the structure, which DFT may not use (22 atoms): 9 s on 4 vCPUs (Intel Xeon).", "r²SCAN single point, 20 runs (spin-polarised): from 7 s (22 atoms, 24 k-points) to 98 s (44 atoms, 48 k-points, light settings) on 16 vCPUs, summing to 13 min.", "r²SCAN relaxation, 5 runs (22 atoms, spin-polarised): from 55 s (36 k-points, 5 steps) to 6.2 min (168 k-points, 6 steps) on 16 vCPUs (Intel Xeon), summing to 14 min.", "r²SCAN single point with band energies (22 atoms, 168 k-points, bands at 249 k-points, spin-polarised): 2.7 min on 16 vCPUs (Intel Xeon).", "Together these used 8.0 vCPU-hours."]}}